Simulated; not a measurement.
{"formula": "Co2NiPdN", "space_group": "P4/mmm", "property": "magnetic moments under pressure", "method": {"name": "r²SCAN, from cells of slightly less and more volume with the shape and atoms relaxed, at 0 K", "program": "dft", "known_error": "In our tests of r²SCAN on three strongly magnetic metals, the net moment's fall with pressure was within 12% of the measured one in two of them, but three times too small in YFe₂, and in 29 crystals whose d ln m/d ln V was 1 or more, another meta-GGA found no magnetic order in half, and typically differed by a factor of two in the rest."}, "notes": ["The remaining notes are on the crystal's structure and ground state.", "r²SCAN can give a metal moments that are too large, or that the real one lacks, and can choose the wrong order."], "structure": {"cell": {"a": 3.774, "c": 3.814}, "sites": [["Co", "2e", 0, 0.5, 0.5], ["Ni", "1a", 0, 0, 0], ["Pd", "1c", 0.5, 0.5, 0], ["N", "1b", 0, 0, 0.5]], "relaxed_in": "r²SCAN", "starting_structure": "a calculated one from the Alexandria database"}, "values": {"log_moment_slope_with_log_volume": 0.52, "hydrostatic_bulk_modulus_GPa": 213}, "ground_state": {"method": "r²SCAN", "program": "dft", "energy_above_hull_meV_per_atom": 14, "magnetic_order": "ferromagnetic"}, "notes_on_the_results": {"notes": ["With 2% less and more volume (steps of 0.02 in ln V), and the shape and atoms relaxed, in the same magnetic order, the pressure changes by +4.47 and −4.06 GPa, which is a bulk modulus of 213 GPa. Each 1% of volume changes a by 0.33% and c by 0.33%.", "The integral of the spin density's size, which is 1.02 μB per atom, changes by −1.11% when squeezed and by +0.96% when stretched, so d ln m/d ln V is 0.52. The net moment changes by −0.040 and +0.033 μB per formula unit."]}, "run_times": {"this_property": ["r²SCAN relaxation in a fixed cell, 5 runs (5 atoms, 1,458 k-points, spin-polarised, 1 step): 6 to 9 s each on 16 vCPUs (AMD EPYC), summing to 39 s."]}}